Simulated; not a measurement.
{"formula": "Ba6BiB3S12", "space_group": "P2_1/c", "property": "the band gap in LAK, TASK, mTASK or HLE17, semilocal stand-ins for a hybrid", "method": {"name": "a meta-GGA made for gaps, starting from the crystal as relaxed in r²SCAN+rVV10", "program": "VASP 6.6.1", "settings": {"functional": "mTASK"}, "run_in": "mTASK", "in_general": "Each meta-GGA is self-consistent on the ground state's structure and magnetic order, without spin–orbit coupling. Against measured gaps, our mean signed errors for s–p semiconductors and for insulators over 4.5 eV were: TASK +0.1 and −0.5 eV, mTASK +0.4 and +0.5, LAK −0.2 and −2.4, HLE17 −0.3 and −1.7, and r²SCAN −0.6 and −2.5. All were low for oxides with empty d shells, and TASK averaged −0.7 in oxides and fluorides. VASP gives the levels, and our own scripts find the band edges. Any check in GPAW calls Libxc through a wrapper of our own for LAK and HLE17, and makes some of its PAW files afresh.", "caveats": ["With Tl, Pb or Bi, mTASK's gaps lay 1.0 eV over the measured ones on average in our six tests, partly for want of spin–orbit coupling."]}, "notes": ["With Tl, Pb or Bi, mTASK's gaps lay 1.0 eV over the measured ones on average in our six tests, partly for want of spin–orbit coupling."], "structure": {"cell": {"a": 12.902, "b": 21.126, "c": 8.367, "beta": 101.57}, "sites": [["Ba", "4e", 0.0115, 0.158, 0.3689], ["Ba", "4e", 0.109, 0.6324, 0.6601], ["Ba", "4e", 0.2638, 0.0822, 0.0638], ["Ba", "4e", 0.2694, 0.0125, 0.5518], ["Ba", "4e", 0.3678, 0.638, 0.4065], ["Ba", "4e", 0.4849, 0.6665, 0.9723], ["Bi", "4e", 0.2604, 0.2451, 0.7392], ["B", "4e", 0.0573, 0.0061, 0.7694], ["B", "4e", 0.2365, 0.7203, 0.0293], ["B", "4e", 0.4711, 0.5316, 0.7339], ["S", "4e", 0.0783, 0.0185, 0.2401], ["S", "4e", 0.0931, 0.0853, 0.7101], ["S", "4e", 0.1104, 0.205, 0.0253], ["S", "4e", 0.1335, 0.7379, 0.3938], ["S", "4e", 0.1653, 0.5477, 0.3485], ["S", "4e", 0.2296, 0.6346, 0.0339], ["S", "4e", 0.2631, 0.1533, 0.4225], ["S", "4e", 0.3365, 0.5571, 0.732], ["S", "4e", 0.3462, 0.7401, 0.6617], ["S", "4e", 0.4093, 0.2061, 0.1149], ["S", "4e", 0.4342, 0.0886, 0.8154], ["S", "4e", 0.4943, 0.5493, 0.206]], "relaxed_in": "r²SCAN+rVV10", "starting_structure": "a measured one from the Crystallography Open Database"}, "values": {"band_gap_in_mTASK_in_eV": 3.86, "excess_of_the_least_direct_gap_over_the_band_gap_in_mTASK_in_eV": 0}, "notes_on_the_results": {"notes": ["Band gap in mTASK, by VASP, on the structure that r²SCAN+rVV10 gave: 3.86 eV, direct, at the zone-boundary point k = (0.5, 0, 0). Here k is in the reciprocal axes of the conventional cell.", "Band gap in r²SCAN+rVV10 itself, by our DFT code in the ground state: 2.86 eV, direct, at a point near k = (0.04, 0, −0.12)."]}, "run_times": {"this_calculation": ["VASP, mTASK ground state and band-edge search (88 atoms, 6 k-points): 4.8 h on 60 vCPUs (AMD EPYC)."]}}